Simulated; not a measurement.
{"series": "Knocking atoms off bare anatase TiO₂(101), along the normal", "what_changes": "the kicked atoms", "about": "These values are gathered from the members' own records, and the series may have further members that aren't given here. A pair of members is compared in the methods that have both. The methods disagree on it if two put it in opposite orders, each by more than any stated margin, and it's otherwise too close to tell if one is within that margin. Signs are counted likewise. A percentage is null where the mean size is within the margin. Agreement between methods doesn't show that they're right.", "quantities": [{"quantity": "the least kick that takes it off, in eV", "methods_and_checks": ["Molecular dynamics in r²SCAN in VASP, on few k-points, with each threshold found to within 3%. Where surfaces are compared, each has one site, chosen for its few bonds to the host, and beside a foreign atom if any is. It needn't be the easiest site. A group's atoms all get the same velocity, and the threshold for a recoil of just one of them could be quite different. A sample was searched again in other functionals. Three thresholds in r²SCAN were checked against electron-beam damage. A threshold's largest part is the energy to free an atom, which was checked by 24 elements' cohesive energies, without zero-point or spin–orbit terms. In r²SCAN those are a mean of 0.36 eV (6%) off, and the differences between elements 0.51 eV (25%), of which 94% have the right sign. The three thresholds meet the marks that were set beforehand, and those differences miss theirs, of 20%. Neither check has a surface of this sort, so it's unchecked."], "members": [{"member": "O from atom 126, with 3 bonds to Ti", "r²SCAN": 9.83}, {"member": "O from atom 138, with 2 bonds to Ti", "r²SCAN": 9.69}, {"member": "Ti from atom 132, with 5 bonds to O", "note": "TiO leaves.", "r²SCAN": 22.8}]}, {"quantity": "the frozen removal energy, in eV", "methods_and_checks": ["In VASP, on few k-points. The energy to take the kicked atoms far away with every atom frozen, theirs and the slab's, as single points on the r²SCAN structure. The slab and the free atoms are each neutral, and each the lowest that a few starting spins led to. The other methods start from r²SCAN's electronic states, and only rVV10 has long-range dispersion. Nothing relaxes, so it's more than a desorption energy. It can't be measured."], "members": [{"member": "O from atom 126, with 3 bonds to Ti", "r²SCAN": 8.82, "r²SCAN+rVV10": 8.92, "PBEsol": 9.16, "RPBE": 8.13, "HSE06": 8.51}, {"member": "O from atom 138, with 2 bonds to Ti", "r²SCAN": 8.51, "r²SCAN+rVV10": 8.6, "PBEsol": 8.99, "RPBE": 8.06, "HSE06": 8.02}, {"member": "Ti from atom 132, with 5 bonds to O", "r²SCAN": 21.23, "r²SCAN+rVV10": 21.47, "PBEsol": 21.92, "RPBE": 19.85, "HSE06": 21.1}], "agreement": {"margin": 0.1, "all methods": {"on_each_member's_sign": {"agree": 3, "disagree": 0}, "on_each_pair's_order": {"agree": 2, "disagree": 0, "too_close_to_tell": 1}}, "r²SCAN+rVV10 against r²SCAN": {"on_each_member's_sign": {"agree": 3, "disagree": 0}, "on_each_pair's_order": {"agree": 3, "disagree": 0}, "mean_difference": 0.143, "mean_absolute_difference_as_percent_of_the_mean_size": 1.1, "mean_absolute_difference_in_changes_between_members_as_percent_of_their_mean_size": 1.2}, "PBEsol against r²SCAN": {"on_each_member's_sign": {"agree": 3, "disagree": 0}, "on_each_pair's_order": {"agree": 3, "disagree": 0}, "mean_difference": 0.503, "mean_absolute_difference_as_percent_of_the_mean_size": 3.9, "mean_absolute_difference_in_changes_between_members_as_percent_of_their_mean_size": 2.8}, "RPBE against r²SCAN": {"on_each_member's_sign": {"agree": 3, "disagree": 0}, "on_each_pair's_order": {"agree": 2, "disagree": 0, "too_close_to_tell": 1}, "mean_difference": -0.84, "mean_absolute_difference_as_percent_of_the_mean_size": 6.5, "mean_absolute_difference_in_changes_between_members_as_percent_of_their_mean_size": 7.3}, "HSE06 against r²SCAN": {"on_each_member's_sign": {"agree": 3, "disagree": 0}, "on_each_pair's_order": {"agree": 3, "disagree": 0}, "mean_difference": -0.31, "mean_absolute_difference_as_percent_of_the_mean_size": 2.4, "mean_absolute_difference_in_changes_between_members_as_percent_of_their_mean_size": 2.8}}}]}